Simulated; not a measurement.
{"step": "BH3* → BH2* + H*", "covered_by": "F*, 8 in the cell, or 7.1 a nm²", "face": "Mo(110)", "about": "Part of a network of reactions for the thermal atomic layer deposition of Mo on itself. The slab was cut from the crystal at rev-vdW-DF2's lattice (a = 3.149 Å), and is 6.7 Å thick, with its lowest 50% of atoms held. In rev-vdW-DF2's tests of this slab with Cl, CO and an adatom, a finer k-mesh than the energies' moved an energy of adsorption by up to 0.03 eV (1.5%), a wider cell (where the site was the same) by 0.02 eV (0.8%), and more held layers by 0.02 eV (0.9%), where the percentages are of those energies' mean size. ", "method": "Plane-wave PAW DFT in our DFT code. rev-vdW-DF2 made the structures and vibrations, from starts that learned potentials proposed, and r²SCAN+rVV10, optB88-vdW and RPBE are single points on those structures. optB88-vdW is close kin to rev-vdW-DF2, so their agreement shows little. RPBE has no dispersion, so it binds large fragments too weakly, to the slab and to each other. A star marks what is adsorbed. Energies are electronic, with no zero-point energy unless they say so. PET-MAD ran with D3 dispersion. The slab is Mo64, with its lowest 32 atoms held, in a cell of 1.12 nm² by 22.5 Å, with a dipole correction. Its k-mesh is 2×2 shifted for structures and 3×3 for energies, which are extrapolated from a Gaussian smearing of 0.2 eV. Each energy had a search for lower electronic states. rev-vdW-DF2's also tested for a magnet, and the other methods have spin only where it found one. In a bond or a structure the slab's atoms are marked (s) and the layer's (l), and z is from the slab's highest atom under the layer alone. Atoms count as bonded within 1.22 times the sum of their covalent radii plus 0.1 Å, and hollows of different stacking aren't told apart. Wavenumbers are with the slab held still, so by the reduced mass the stretch of a bond to one of its atoms is too low, by up to about half where that atom is much the lighter. The layer is held still too, so the stretch of a heavy atom's bond to one of its light atoms can be several times too low. The layer's copies are spectators, and whatever the equation names is added to them. Every structure has that same count, which stay whole on the slab but are arranged anew, and its energy is taken against the layer alone, as its own search arranged it, which needn't be the lowest way. What is added can squeeze the spectators into the rest of a small cell, which can cost more than on a wide face at this coverage. Only a metal atom that is added, bare or in a complex, may bond to spectators, and not if one of its ligands is their like. Any other bond to one counts as another species, and so as another step. Whether such a layer would form, or last at a process's temperature, isn't tested here. Each reactant and product is at its lowest found, in a cell of its own with the whole layer.", "the_layer_alone_in_rev-vdW-DF2": {"copies_by_their_bonds": {"F to 2 Mo": 8}}, "search": "The learned potential PET-MAD began 18 scans and 40 guesses with the bonds half made, tried tops in 64 further arrangements of the spectators, and refined the lowest. DFT tried 2 of its lowest paths, and a lower one may exist. Moves between sites, of the spectators too, are taken to be faster than the step.", "known_errors": ["Against 15 barriers of small molecules on Ru, Rh, Ir and NiAl, derived from measurements (three are those of functionals that match molecular beams, one of them RPBE), the mean absolute error was 0.41 eV (46% of the mean size) in rev-vdW-DF2, 0.50 (55%) in r²SCAN+rVV10, 0.35 (39%) in optB88-vdW and 0.16 (18%) in RPBE. On average rev-vdW-DF2 put the 7 from the gas 0.56 eV (77%) too low, the 5 splittings on the surface 0.29 eV (31%) too low and the 3 recombinations 0.28 eV (22%) too high. In rev-vdW-DF2, 29 differences between them of over 0.2 eV (0.87 on average) were 58% off, and 86% had the right sign. So rev-vdW-DF2 missed our pass mark (0.2 eV and 25%, with differences under 50% off and 85% right in sign). RPBE met it. Trends between faces are barely tested. No measured case had a halogen, a precursor or a large ligand, or was on Mo or a silicide.", "That check is of clean faces. Among spectators only two values were checked, water's binding among O on Ru and CO's barrier to burning among O on Rh (with 0.44 of a layer, against the measured 0.5), and the mean absolute error was 0.18 eV (20% of the mean size) in rev-vdW-DF2, 0.33 (37%) in r²SCAN+rVV10, 0.18 (21%) in optB88-vdW and 0.27 (30%) in RPBE. These are too few for a pass.", "A lower arrangement may exist. A fragment that is no step's reactant has seldom had such a start.", "Of 161 random states and tops on covered faces, a search twice as long from another seed found one lower by over 0.1 eV for 29 (18%), by 1.12 eV at most, and only a higher one for 25. It found one for 1 of the 2 that had none.", "In 14 random cases with no spin in the narrower cells, VASP's r²SCAN+rVV10 gave the saddles' heights over their two ends within 0.008 eV of this program's on average (1.0% of their mean size), and 0.04 eV at worst."], "outcome": "The top is a saddle that was converged on DFT's forces, with a negative curvature along its mode. DFT relaxations from its two sides gave the structures before and after it. Those could stop at 0.05 eV/Å, so either may be a shelf and no true minimum.", "top_above_the_reactants_eV": {"covered": {"rev-vdW-DF2": 0.3, "r²SCAN+rVV10": 0.1, "optB88-vdW": 0.34, "RPBE": 0.4, "range": "0.30 eV, 105% of their mean size (0.24 eV without RPBE)"}, "clean": {"rev-vdW-DF2": 0.4, "r²SCAN+rVV10": 0.36, "optB88-vdW": 0.42, "RPBE": 0.35}}, "top_above_the_free_molecule_eV": {"covered": {"rev-vdW-DF2": -2.04, "r²SCAN+rVV10": -2.68, "optB88-vdW": -1.79, "RPBE": -1.16, "range": "1.52 eV, 79% of their mean size (0.89 eV without RPBE)", "signs": "agree"}, "clean": {"rev-vdW-DF2": -2.57, "r²SCAN+rVV10": -2.82, "optB88-vdW": -2.39, "RPBE": -2.09}}, "top_above_the_products_eV": {"covered": {"rev-vdW-DF2": 0.4, "r²SCAN+rVV10": 0.44, "optB88-vdW": 0.37, "RPBE": 0.36, "range": "0.08 eV, 20% of their mean size (0.07 eV without RPBE)"}, "clean": {"rev-vdW-DF2": 0.59, "r²SCAN+rVV10": 0.65, "optB88-vdW": 0.59, "RPBE": 0.55}}, "reaction_energy_eV": {"covered": {"rev-vdW-DF2": -0.1, "r²SCAN+rVV10": -0.35, "optB88-vdW": -0.03, "RPBE": 0.04, "range": "0.39 eV, 300% of their mean size (0.32 eV without RPBE)", "signs": "differ, but only by RPBE's"}, "clean": {"rev-vdW-DF2": -0.2, "r²SCAN+rVV10": -0.29, "optB88-vdW": -0.17, "RPBE": -0.19}}, "rise_of_the_top_from_the_clean_face_eV": {"rev-vdW-DF2": 0.53, "r²SCAN+rVV10": 0.14, "optB88-vdW": 0.59, "RPBE": 0.92, "range": "0.78 eV, 143% of their mean size (0.45 eV without RPBE)", "signs": "agree"}, "rates": {"about": "By transition-state theory, at kT/h over the highest in free energy of the top and the two sides, with no tunnelling, diffusion or count of equivalent paths. Where two fragments meet, a constant is per site, and is to be multiplied by both coverages. The adsorbate's atoms vibrate harmonically on a rigid slab, with imaginary modes and those under 50 cm⁻¹ raised to that, which understates the entropy of what is loosely bound. They leave out the layer's own vibrations and the entropy of its arrangements.", "°C": [200, 300, 400], "forward": {"rev-vdW-DF2_zero_point_change_to_the_top_eV": -0.09, "rev-vdW-DF2_prefactor_over_the_top_at_300_°C_per_s": "1.6e+13", "log10_rate_constant_per_s": {"rev-vdW-DF2": [10.9, 11.4, 11.7], "r²SCAN+rVV10": [13.0, 13.1, 13.1], "optB88-vdW": [10.5, 11.0, 11.4], "RPBE": [9.8, 10.5, 11.0], "range": [3.2, 2.6, 2.1], "range_without_RPBE": [2.5, 2.1, 1.7]}}, "backward": {"rev-vdW-DF2_zero_point_change_to_the_top_eV": -0.02, "rev-vdW-DF2_prefactor_over_the_top_at_300_°C_per_s": "8.7e+12", "log10_rate_constant_per_s": {"rev-vdW-DF2": [8.8, 9.6, 10.1], "r²SCAN+rVV10": [8.3, 9.1, 9.7], "optB88-vdW": [9.1, 9.8, 10.3], "RPBE": [9.3, 10.0, 10.4], "range": [1.0, 0.9, 0.7], "range_without_RPBE": [0.8, 0.7, 0.6]}}, "from_the_gas": {"about": "Of an ideal gas that is trapped at every collision, and then either leaves or takes this step, on 15 sites a nm². It assumes a free way to where the path begins, which may be a ready hole in the layer, so the real chance may be orders of magnitude lower.", "collisions_per_site_and_s_at_10_Pa": [22000.0, 20000.0, 18000.0], "log10_chance_per_collision_if_the_way_in_is_free": {"rev-vdW-DF2": [0.0, 0.0, 0.0], "r²SCAN+rVV10": [0.0, 0.0, 0.0], "optB88-vdW": [0.0, 0.0, 0.0], "RPBE": [0.0, 0.0, 0.0], "range": [0.0, 0.0, 0.0], "range_without_RPBE": [0.0, 0.0, 0.0]}}}, "in_rev-vdW-DF2": {"apart": {"BH3*": "B to 3 Mo; H to 1 Mo (×3)", "BH2*": "B to 4 Mo; H to 1 Mo (×2)", "H*": "H to 3 Mo"}, "along_the_path": {"before": {"eV_against_the_top_on_the_structures_mesh": -0.09, "parting_B1–H2_Å": 1.38, "bonded": "B to 3 Mo; H to 1 Mo (×2)"}, "top": {"eV_against_the_top_on_the_structures_mesh": 0.0, "parting_B1–H2_Å": 1.78, "bonded": "B to 3 Mo; H to 2 Mo; H to 1 Mo"}, "after": {"eV_against_the_top_on_the_structures_mesh": -0.24, "parting_B1–H2_Å": 2.52, "bonded": "B to 3 Mo; H to 3 Mo; H to 1 Mo"}}, "at_the_top": {"bonds_to_the_slab_Å": {"B1–Mo(s)": [2.24, 2.31, 2.54], "H2–Mo(s)": [1.9, 2.04], "H4–Mo(s)": [1.89]}, "own_bonds_Å": {"B1–H3": 1.21, "B1–H4": 1.3}, "bader_charge_e": -0.83, "bader_charges_e": {"B1": 0.55, "H2": -0.35, "H3": -0.53, "H4": -0.5}, "work_function_eV": {"the_layer_alone": 5.54, "with_it": 5.12}, "wavenumbers_cm-1": "632i 212 338 401 479 627 705 943 1349 1383 1792 2514", "to_the_nearest_spectators_Å": ["H2–F(l) 3.16", "B1–F(l) 3.28", "B1–F(l) 3.34"], "structure_Å": "B1 0.00 0.00 1.59; H2 0.40 -1.72 1.33; H3 -0.38 -0.19 2.72; H4 1.10 0.68 1.75; Mo(s) -0.85 -1.38 -0.05; Mo(s) -1.71 1.14 0.10; Mo(s) 0.96 1.14 -0.08; Mo(s) 1.89 -1.42 -0.03; F(l) 1.28 -4.74 1.44; F(l) -1.48 2.93 1.50; F(l) -3.32 0.39 1.52"}}, "doubts": ["The barrier to getting through the layer from the gas has no estimate here, and may be what limits this step."], "run_times": ["a search for a fragment's layers with the learned potential PET-MAD (90 atoms): 5,253 s on 16 vCPUs (AMD EPYC).", "anneals by molecular dynamics, and relaxations with a learned potential, and not DFT (72 atoms): 98 s on one shared H100.", "relaxations with a learned potential, and not DFT (72 atoms): 1 s on one shared H100.", "rev-vdW-DF2 relaxation of a slab in our DFT code, 5 runs (72 atoms): 40 to 86 s each on 16 vCPUs (AMD EPYC, Intel Xeon).", "rev-vdW-DF2 single point on a slab in our DFT code, with a search for lower electronic states, 3 runs (72 to 76 atoms): 21 to 680 s each on 16 vCPUs (AMD EPYC, Intel Xeon).", "a search for a fragment's poses with the learned potential PET-MAD (68 atoms): 85 s on 16 vCPUs (AMD EPYC).", "a search for a step's saddles with the learned potential PET-MAD, 2 runs (68 to 76 atoms): 258 to 325 s each on 16 vCPUs (AMD EPYC, Intel Xeon).", "a search for a fragment's poses among spectators with the learned potential PET-MAD (76 atoms): 360 s on 16 vCPUs (Intel Xeon).", "rev-vdW-DF2 search for a saddle and its ends in our DFT code, with the learned potential PET-MAD choosing the steps (76 atoms): 707 s on 16 vCPUs (AMD EPYC).", "r²SCAN+rVV10 single point on a slab in our DFT code, with a search for lower electronic states, 2 runs (72 to 76 atoms): 111 to 248 s each on 16 vCPUs (AMD EPYC, Intel Xeon).", "optB88-vdW single point on a slab in our DFT code, with a search for lower electronic states, 2 runs (72 to 76 atoms): 46 to 48 s each on 16 vCPUs (AMD EPYC).", "RPBE single point on a slab in our DFT code, with a search for lower electronic states, 2 runs (72 to 76 atoms): 32 to 206 s each on 16 vCPUs (AMD EPYC, Intel Xeon).", "rev-vdW-DF2 force constants of an adsorbate by finite differences in our DFT code (76 atoms): 315 s on 16 vCPUs (AMD EPYC)."]}